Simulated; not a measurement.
{"formula": "RbLiMoO4", "space_group": "Cc", "property": "spin–orbit splittings at the band edges", "method": {"name": "r²SCAN with spin–orbit coupling", "program": "dft", "known_error": "In our tests on 11 semiconductors with no atom heavier than tellurium, r²SCAN's split-off energies were typically 5% under the measured ones (in Carrier and Wei, arXiv:cond-mat/0403409), while its gaps are usually too narrow, and its spin splittings have had only one test against measurement (Sakano et al., arXiv:1205.3005)."}, "notes": ["The bands, and so the gap, were made self-consistent with spin–orbit coupling, with no atom moved.", "Coordinates of k are in the reciprocal axes of the conventional cell.", "The remaining notes are on the crystal's structure and ground state.", "In a wide-gap oxide of Ti, V, Nb, Ta, Mo or W, the gap in r²SCAN is typically 0 to 15% below the measured edge of absorption, by our tests."], "structure": {"cell": {"a": 9.717, "b": 5.668, "c": 10.034, "beta": 111.07}, "sites": [["Rb", "4a", 0, 0.2187, 0], ["Li", "4a", 0.1194, 0.2407, 0.3708], ["Mo", "4a", 0.2444, 0.2499, 0.7468], ["O", "4a", 0.1152, 0.0594, 0.7783], ["O", "4a", 0.2022, 0.4546, 0.2739], ["O", "4a", 0.236, 0.2118, 0.5693], ["O", "4a", 0.4243, 0.1851, 0.8661]], "relaxed_in": "r²SCAN", "starting_structure": "a calculated one from the Materials Project"}, "values": {"r²SCAN_gap_without_the_coupling_eV": 5.04, "r²SCAN_gap_with_the_coupling_eV": 5.03, "valence_top_at": "zone-boundary point k = (1, 0, 0)", "conduction_bottom_at": "near k = (0, 0.67, 0)", "valence_spin_splitting_meV": 0, "valence_spin_splitting_coefficient_α_eV_Å": "under 0.05", "conduction_spin_splitting_meV": 22}, "ground_state": {"method": "r²SCAN", "program": "dft", "energy_above_hull_meV_per_atom": 0, "magnetic_order": "none"}, "notes_on_the_results": {"notes": ["Without the coupling, neither edge is a threefold level that lies clear of the other bands, so no split-off energy is given.", "Spins at the valence edge: the band's two branches lie within 1 meV of each other. Near the zone-boundary point k = (1, 0, 0) they have no splitting that is linear in k, or one with a coefficient under 0.05 eV Å. The fit gives about 0.008, which is too small to be resolved here.", "Spins at the conduction edge: the band's two branches lie 22 meV apart, with their spins along [1 0 0]. The edge is a valley away from the k-points at which time reversal makes them meet, so it has no linear coefficient."]}, "run_times": {"this_property": ["r²SCAN+SOC single point with band energies (14 atoms, 32 k-points, with a search for the band edges over many further k-points): 25 s on 16 vCPUs (AMD EPYC)."]}}